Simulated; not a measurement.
{"formula": "AgPdO2", "space_group": "Pmna", "property": "effective masses", "method": {"name": "r²SCAN without spin–orbit coupling or phonons, as the bare bands' conductivity masses, averaged over each edge's carriers at 300 K", "program": "The DFT code and BoltzTraP2 26.3.1", "known_error": "We have no test on magnets, whose masses depend strongly on the functional."}, "notes": ["A carrier's mass is the harmonic mean over directions.", "The distance to the next band is the least at one k-point, among the states within 0.1 eV of the edge.", "The moments are held in their order, which a real crystal may have lost at 300 K. Another order, even of nearly the same energy, can halve or double a heavy mass.", "The remaining notes are on the crystal's structure and ground state.", "r²SCAN can choose the wrong magnetic order, or give one to a crystal that really has none."], "caution": "Some of these results are doubtful; see the notes after them.", "structure": {"cell": {"a": 5.464, "b": 4.463, "c": 4.418}, "sites": [["Ag", "2a", 0, 0, 0], ["Pd", "2c", 0.5, 0.5, 0], ["O", "4g", 0.25, 0.2763, 0.25]], "relaxed_in": "r²SCAN", "starting_structure": "a calculated one from the Alexandria database"}, "values": {"electron_mass_mₑ": 1.8, "electron_masses_by_direction_mₑ": {"along b": 1.2, "along a": 1.9, "along c": 2.8}, "electron_density_of_states_mass_mₑ": 4.4, "effective_density_of_conduction_states_at_300_K_per_cm3": 2.3e+20, "distance_to_the_next_conduction_band_of_its_spin_eV": 0.0, "hole_mass_mₑ": 1.4, "hole_masses_by_direction_mₑ": {"along a": 0.94, "along c": 1.4, "along b": 2.4}, "hole_density_of_states_mass_mₑ": 4.0, "effective_density_of_valence_states_at_300_K_per_cm3": 2e+20, "distance_to_the_next_valence_band_of_its_spin_eV": 0.0}, "ground_state": {"method": "r²SCAN", "program": "dft", "energy_above_hull_meV_per_atom": 52, "magnetic_order": "antiferromagnetic"}, "notes_on_the_results": {"notes": ["The gap of these bands, 0.12 eV, is well under HSE06's, 1.42, so their edges may be other states than the real ones, or have other shapes.", "The magnetic cell is twice as large as the crystal's primitive cell. That folds the bands, so the next band can be the same one, brought from another wavevector.", "The remaining notes are on the crystal's structure and ground state.", "The crystal lies 52 meV per atom above another structure of this formula, one from the Materials Project in space group P2/m.", "In r²SCAN, a gap as narrow as this crystal's is often half the real one, or less."]}, "run_times": {"this_property": ["r²SCAN single point with band energies, 7 runs (16 atoms, 384 k-points, spin-polarised): from 34 s (bands at 2 k-points) to 3.2 min (bands at 56 k-points) on 16 vCPUs (Intel Xeon), summing to 10 min.", "BoltzTraP2, band interpolation and Boltzmann transport (16 atoms, 12 bands, 789 irreducible k-points): 23 s on 4 vCPUs (AMD EPYC).", "Together these used 2.8 vCPU-hours."]}}